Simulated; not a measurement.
{"formula": "La2MnRu2", "space_group": "Immm", "property": "magnetocrystalline anisotropy and orbital moments", "method": {"name": "r²SCAN with spin–orbit coupling, in the projected form, by second variation, summed by tetrahedra", "program": "dft", "known_error": "On 20 ferromagnetic metals in our tests, given their measured structures and orders, it had the measured easy direction for 16 and the anisotropy constant within a factor of two for 10, but another order can reverse its sign. r²SCAN has no unique form for spins that can tilt. On 60 random magnets with small cells, in the DFT code but with smearing, older PAW data and coarser k-meshes, the spin–orbit part in its multicollinear form, which we trust less, differed from the projected form's by a median of 21%, and had the other sign for 6. In the projected form, second variation came within 10% of self-consistent runs for 56 of the 58 of those that had both."}, "notes": ["The anisotropy is for 0 K, and includes the dipolar energy. We haven't tested the orbital moments against measurements.", "The remaining notes are on the crystal's structure and ground state.", "A non-collinear magnetic order, of which none was calculated, may be lower.", "r²SCAN can give a metal moments that are too large, or that the real one lacks, and can choose the wrong order."], "values": {"anisotropy_constant_MJ_per_m3": 0.64, "anisotropy_energy_meV_per_magnetic_atom": 0.44, "easy_axis": "[0.28 0 1]", "hard_axis": "b", "direction_is_clear_of_the_k_point_error": true, "orbital_moments_μB": {"spins along [0.28 0 1]": {"La": -0.008, "Mn": 0.029}, "spins along [1 0 −0.06]": {"La": -0.009, "Mn": -0.001}}}, "structure": {"cell": {"a": 4.176, "b": 6.015, "c": 8.665}, "sites": [["La", "4i", 0, 0, 0.2989], ["Mn", "2b", 0, 0.5, 0.5], ["Ru", "4g", 0, 0.2542, 0]], "relaxed_in": "r²SCAN", "starting_structure": "a calculated one from the Alexandria database"}, "ground_state": {"method": "r²SCAN", "program": "dft", "energy_above_hull_meV_per_atom": 52, "magnetic_order": "antiferromagnetic"}, "notes_on_the_results": {"notes": ["In the calculated order, spins are opposed in all of the Mn–Mn pairs at 4.18 Å and in half at 5.67 Å. The real crystal's pattern can be another.", "Spin–orbit coupling is added to the collinear state by second variation. In r²SCAN the spin moments within atomic spheres are La ±0.08, Mn ±3.78 μB.", "The easiest direction is [0.28 0 1]. Spins along [1 0 −0.06] cost 0.44 meV per magnetic atom more, and along b, the hardest, 0.47. The barrier between the first two is K = 0.64 MJ/m³, to within about 0.05 from the k-points and how they are summed. The order has less symmetry than the crystal, and this is for the domain whose spins are reversed by the shortest step along [1 1 −1] and kept by that along [111].", "In meV per magnetic atom, the energy along [1 0 −0.06] less that along [0.28 0 1] is made of +0.45 from spin–orbit coupling in second variation with smearing, −0.04 from removing the smearing and +0.03 from the dipolar fields between the atoms (without a sample's shape). Half the change in each element's spin–orbit energy is La −0.03, Mn +0.21, Ru +0.27. That splits what two elements cause together equally between them, and would add up to the first part if second order were exact.", "Orbital moments are means over a site's atoms, projected on orthogonalised (Löwdin) atomic orbitals, in second variation, and positive where parallel to the atom's spin.", "The dipolar part is summed over the spin density of the run without spin–orbit coupling. It leaves out each atom's field on itself, taking an atom to be all the points that lie nearest to it. With touching spheres as the atoms, it would be +0.05 meV per magnetic atom, in place of +0.03.", "In its projected form, r²SCAN sees the spin density only along the direction that is being tested, so a tilt of the spins away from that direction has no exchange field.", "The finest k-mesh has 1,568 points. The directions' energies are summed on it by tetrahedra, which have no smearing but converge more slowly with the k-mesh. The density, the spin and orbital moments and the elements' shares have a Gaussian smearing of 0.1 eV. The PAW data and the cutoff, of 528 eV, are the defaults of the DFT code."]}, "run_times": {"this_property": ["r²SCAN single point (10 atoms, 196 k-points, spin-polarised): 50 s on 8 vCPUs (Intel Xeon).", "NumPy and SciPy, dipolar sum over the spin density: 7 s on 8 vCPUs (Intel Xeon).", "r²SCAN single point with force-theorem magnetic anisotropy, continued from the converged state (10 atoms, 196 k-points, 1,568-point k-mesh for the non-self-consistent bands, spin-polarised): 8.4 min on 8 vCPUs (Intel Xeon).", "Together these used 75 vCPU-minutes."]}}